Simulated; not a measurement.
{"fragment": "AlH(CH3)2F", "formula": "AlC2H7F", "face": "Al₃Ti(110)", "about": "Part of a network of reactions for the thermal atomic layer deposition of Al3Ti on itself. The slab was cut from the crystal at rev-vdW-DF2's lattice (a = 3.833, c = 8.610 Å), and is 8.1 Å thick, with its lowest 57% of atoms held and Al outermost. In rev-vdW-DF2 it had the lowest surface energy of 23 endings of 9 low-index faces that aren't polar, each in its smallest cell, at chemical potentials midway between those of the film's equilibria with its two neighbouring solids. In rev-vdW-DF2's tests of this slab with Cl, CO and an adatom, a finer k-mesh than the energies' moved an energy of adsorption by up to 0.03 eV (1.9%), a wider cell (where the site was the same) by 0.007 eV (0.5%), and more held layers by 0.07 eV (4.5%), where the percentages are of those energies' mean size.", "method": "Plane-wave PAW DFT. rev-vdW-DF2 made the structures and vibrations, from starts that learned potentials proposed, and r²SCAN+rVV10, optB88-vdW and RPBE are single points on those structures. optB88-vdW is close kin to rev-vdW-DF2, so their agreement shows little, and RPBE has no dispersion, so it binds large fragments too weakly. A star marks what is adsorbed. Each fragment is alone in its cell on a clean face, where a film that grows is crowded and rough. Energies are electronic, with no zero-point energy unless they say so. The slab is Al66Ti18, with its lowest 48 atoms held, in a cell of 1.40 nm² by 27.5 Å, with a dipole correction. Its k-mesh is 2×2 shifted for structures and 3×3 shifted for energies, which are extrapolated from a Gaussian smearing of 0.2 eV. Each energy had a search for lower electronic states. rev-vdW-DF2's also tested for a magnet, and the other methods have spin only where it found one. Free molecules and solids were relaxed in rev-vdW-DF2 too, in cells and meshes of their own, and each method has one cutoff for them and the slab. Atoms count as bonded within 1.22 times the sum of their covalent radii plus 0.1 Å, and hollows of different stacking aren't told apart. Wavenumbers are with the slab held still, so by the reduced mass the stretch of a bond to one of its atoms is too low, by up to about half where that atom is much the lighter.", "search": "The learned potential PET-MAD relaxed 112 starts, which were made by docking it at random sites. It then tried 64 changes to the lowest. Another learned potential relaxed 144 more starts. DFT relaxed 5 of the proposed structures.", "known_errors": ["Against 9 binding energies of H, O and small molecules on Ru, Rh and Ir, derived from measurements, the mean absolute error was 0.33 eV (29% of the mean size) in rev-vdW-DF2, 0.49 (43%) in r²SCAN+rVV10, 0.33 (29%) in optB88-vdW and 0.29 (25%) in RPBE. In rev-vdW-DF2, all of them were too strong. RPBE's error is mostly that of NH₃ and two alkanes, which it binds too weakly or not at all. In rev-vdW-DF2, 7 differences between them of over 0.2 eV (0.61 on average) were 25% off, and 100% had the right sign. So rev-vdW-DF2 missed our pass mark (0.2 eV and 25%, with differences under 50% off and 85% right in sign). Trends between faces are barely tested. No measured case had a halogen, a precursor or a large ligand, or was on Mo or a compound.", "In all 26 whole reactions that were checked against tabulated enthalpies (of metal halides, carbonyls and RuO₄), all four methods put the way from the gaseous precursor to the film too far uphill, by a mean 1.6 to 1.9 eV a molecule (47% to 57% of the mean size). Their spread doesn't show this error, and how it's shared among the steps is unknown.", "A random 75 early fragments were searched again, about three times as hard and from another seed. In rev-vdW-DF2 that found a state over 0.1 eV lower (3% of a mean formation energy) in 6 of them, by at most 0.8 eV. The larger ones among them had had about 50 to 65 starts on PET-MAD, where later ones have 112."], "first_starts_that_became_something_else_on_PET-MAD": {"Al(CH3)2F* + H*": 9, "AlH(CH3)F* + CH3*": 7, "AlH(CH3)2* + F*": 3, "Al(CH3)F* + CH3* + H*": 1}, "formation_energy_eV": {"reaction": "Al(solid) + 2 CH4(g) + HF(g) → AlH(CH3)2F* + H2(g)", "rev-vdW-DF2": -1.53, "r²SCAN+rVV10": -1.58, "optB88-vdW": -1.91, "RPBE": -0.76, "range": "1.15 eV, 80% of their mean size (0.38 eV without RPBE)", "signs": "agree"}, "in_rev-vdW-DF2": {"bonded": "F to 1 Al; H to 1 Al", "bonds_to_the_slab_Å": {"F10–Al(s)": [1.86], "H11–Al(s)": [1.73]}, "own_bonds_Å": {"Al1–C2": 1.96, "Al1–C6": 1.96, "Al1–F10": 1.83, "Al1–H11": 1.73}, "bader_charge_e": -0.94, "bader_charges_e": {"Al1": 2.33, "C2": -0.71, "C6": -0.71, "F10": -0.96}, "work_function_eV": {"clean": 4.3, "with_it": 4.42}, "largest_move_of_a_slab_atom_Å": 0.12, "poses_and_their_eV_above_it_on_the_structures_mesh": [["F to 1 Al; H to 1 Al", 0.0], ["Al to 2 Al and 1 Ti; F to 1 Al; H to 1 Al and 1 Ti", 0.05]], "structure_Å": "Al1 0.00 0.00 3.06; C2 -0.08 -1.87 3.62; H3 -1.03 -2.12 4.11; H4 0.73 -2.12 4.33; H5 0.02 -2.55 2.76; C6 -0.09 1.62 4.15; H7 -0.03 2.52 3.53; H8 0.73 1.66 4.88; H9 -1.04 1.67 4.72; F10 1.46 0.16 1.97; H11 -1.20 0.19 1.82; Al(s) 1.57 0.18 0.11; Al(s) -1.21 0.18 0.10"}, "run_times": ["a search for a fragment's poses with the learned potential PET-MAD (95 atoms): 751 s on 16 vCPUs (Intel Xeon).", "relaxations with a learned potential, and not DFT (95 atoms): 27 s on one shared H100.", "rev-vdW-DF2 relaxation of a slab, 6 runs (84 to 95 atoms): 22 to 566 s each on 16 vCPUs (AMD EPYC, Intel Xeon).", "rev-vdW-DF2 single point on a slab, with a search for lower electronic states, 4 runs (84 to 95 atoms): 15 to 312 s each on 16 vCPUs (AMD EPYC).", "r²SCAN+rVV10 single point on a slab, with a search for lower electronic states, 2 runs (84 to 95 atoms): 85 to 137 s each on 16 vCPUs (AMD EPYC).", "optB88-vdW single point on a slab, with a search for lower electronic states, 2 runs (84 to 95 atoms): 29 to 41 s each on 16 vCPUs (AMD EPYC).", "RPBE single point on a slab, with a search for lower electronic states, 2 runs (84 to 95 atoms): 21 to 31 s each on 16 vCPUs (AMD EPYC).", "rev-vdW-DF2 force constants of an adsorbate by finite differences in the DFT code, 2 runs (95 atoms): 466 to 752 s each on 16 vCPUs (AMD EPYC, Intel Xeon)."]}